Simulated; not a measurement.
{"formula": "Pd8Ag", "space_group": "I4/mmm", "property": "plasma frequency and Fermi velocity", "method": {"name": "r²SCAN", "program": "The DFT code and BoltzTraP2 26.3.1", "known_error": "In our tests on 28 metals, its plasma frequencies missed the measured ones by 13% in the median and were mostly too high, most of all in the magnets Fe and FeSn, at 1.7 and 2.6 times the measured."}, "notes": ["BoltzTraP2 interpolated the bands from 7017 irreducible k-points. The sums over the Fermi surface are at 300 K, without spin–orbit coupling. The plasma frequency is Drude's, unscreened. All electrons are taken to have one mean free path λ, which isn't calculated. Correlations that make electrons heavier are left out.", "These are the figures of the magnetic order that is given, and can change much with that order."], "caution": "The crystal's structure or ground state is in some doubt; see the notes after the results.", "values": {"plasma_frequency_eV": 5.63, "rms_fermi_velocity_1e5_m_per_s": 3.63, "resistivity_times_mean_free_path_1e-16_ohm_m2": 7.36, "spin_polarisation_of_current_percent": 11}, "structure": {"cell": {"a": 8.336, "c": 3.933}, "sites": [["Pd", "8h", 0.3324, 0.3324, 0], ["Pd", "8i", 0.334, 0, 0], ["Ag", "2a", 0, 0, 0]], "relaxed_in": "r²SCAN", "starting_structure": "a calculated one from the Alexandria database"}, "ground_state": {"method": "r²SCAN", "program": "dft", "energy_above_hull_meV_per_atom": 13, "magnetic_order": "ferromagnetic", "kind_of_order_is_decided_in_this_method": false}, "notes_on_the_results": {"notes": ["The resistivity times λ is 7.21 × 10⁻¹⁶ Ω m² in the ab plane and 7.68 along c, with a harmonic mean of 7.36.", "The mean plasma frequency is 4.20 eV for the majority spin and 3.75 eV for the minority spin, which add in squares. In these sums the two spins have 0.52 and 0.88 states per eV and atom, with root-mean-square velocities of 4.43 and 3.05 × 10⁵ m/s. With one relaxation time, the current's spin polarisation is 11%, in favour of the majority spin.", "The remaining notes are on the crystal's structure and ground state.", "The magnetic order is undecided, since the lowest states are too close to rank with confidence. DFT often gives a metal weak moments that the real one lacks, so this one's may not be real."]}, "run_times": {"this_property": ["r²SCAN single point with band energies, 34 runs (9 atoms, 648 k-points, spin-polarised): from 12 s (bands at 78 k-points) to 38 s (bands at 320 k-points) on 16 vCPUs (AMD EPYC), summing to 14 min.", "BoltzTraP2, band interpolation and Boltzmann transport, 5 runs (9 atoms): from 45 s (24 bands, 78 irreducible k-points) to 82 s (24 bands, 2,418 irreducible k-points) on 4 vCPUs (AMD EPYC), summing to 4.5 min.", "BoltzTraP2, band interpolation and Boltzmann transport (9 atoms, 24 bands, 7,017 irreducible k-points): 5.4 min on 32 vCPUs (AMD EPYC).", "Together these used 7.0 vCPU-hours."]}}